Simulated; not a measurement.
{"formula": "K2BaCe3O8", "space_group": "R3m", "property": "spin–orbit splittings at the band edges", "method": {"name": "r²SCAN with spin–orbit coupling", "program": "dft", "known_error": "In our tests on 11 semiconductors with no atom heavier than tellurium, r²SCAN's split-off energies were typically 5% under the measured ones (in Carrier and Wei, arXiv:cond-mat/0403409), while its gaps are usually too narrow, and its spin splittings have had only one test against measurement (Sakano et al., arXiv:1205.3005)."}, "notes": ["The bands, and so the gap, were made self-consistent with spin–orbit coupling, with no atom moved.", "Coordinates of k are in the reciprocal axes of the conventional cell.", "The remaining notes are on the crystal's structure and ground state.", "The gap in r²SCAN is typically 20 to 30% too narrow, by our tests."], "values": {"r²SCAN_gap_without_the_coupling_eV": 2.54, "r²SCAN_gap_with_the_coupling_eV": 2.46, "valence_top_at": "near k = (0.25, 0.36, 0.93)", "conduction_bottom_at": "zone-boundary point k = (0, 0, 1.5)", "valence_spin_splitting_meV": 4, "conduction_spin_splitting_meV": 0, "conduction_spin_splitting_coefficient_α_eV_Å": "under 0.05"}, "structure": {"cell": {"a": 7.176, "c": 18.325}, "sites": [["K", "3a", 0, 0, 0], ["K", "3a", 0, 0, 0.3793], ["Ba", "3a", 0, 0, 0.6154], ["Ce", "9b", 0.1677, 0.8323, 0.8321], ["O", "3a", 0, 0, 0.2277], ["O", "3a", 0, 0, 0.7681], ["O", "9b", 0.1443, 0.8557, 0.1085], ["O", "9b", 0.187, 0.813, 0.5601]], "relaxed_in": "r²SCAN", "starting_structure": "a calculated one from the Alexandria database"}, "ground_state": {"method": "r²SCAN", "program": "dft", "energy_above_hull_meV_per_atom": 88, "magnetic_order": "none"}, "notes_on_the_results": {"notes": ["Without the coupling, neither edge is a threefold level that lies clear of the other bands, so no split-off energy is given.", "Spins at the valence edge: the band's two branches lie 4.1 meV apart. The edge is a valley away from the k-points at which time reversal makes them meet, so it has no linear coefficient.", "Spins at the conduction edge: the band's two branches lie within 1 meV of each other. Near the zone-boundary point k = (0, 0, 1.5) they have no splitting that is linear in k, or one with a coefficient under 0.05 eV Å. The fit gives about 0.009, which is too small to be resolved here."]}, "run_times": {"this_property": ["r²SCAN+SOC single point with band energies (14 atoms, 50 k-points, with a search for the band edges over many further k-points): 43 s on 16 vCPUs (Intel Xeon)."]}}